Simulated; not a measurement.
{"formula": "LaIrGe3", "space_group": "I4mm", "property": "surface energy and work function", "of": {"face": "(1 0 1)", "terminations": ["La, with Ge at 0.96 Å beneath it as cut", "Ge, with Ge at 0.64 Å and Ir at 1.62 Å beneath it as cut"]}, "method": {"name": "r²SCAN on a slab", "program": "dft", "known_error": "In our r²SCAN tests, work functions were 0.2 eV too low on average and up to 0.7 (37 faces of 16 crystals), and five elements' mean surface energies within 21% of measurement; compounds' are untested."}, "notes": ["The surface stress is rough: in our test on one face of a metal, it went from 0.8 to 1.9 N/m with the mesh and the thickness.", "The cut breaks 24.4 La–Ge (3.24 to 3.47 Å), 8.1 La–Ir (3.54 Å), 4.1 Ge–Ge (2.74 Å) and 4.1 Ir–Ge (2.46 Å) bonds per nm², for the two new faces together.", "The slab's two sides differ, so its energy and stress are their means, and any pair of numbers is in the order of the terminations.", "The slab is bare and stoichiometric. A learned potential (PET-OMat) chose its cut and starting positions, from which r²SCAN relaxed it, with its middle held. A reconstruction may have been missed, and no other thickness was tried.", "The values leave out spin–orbit coupling."], "values": {"mean_surface_energy_J_per_m2": 1.19, "work_function_eV": [2.26, 4.71], "mean_tensile_surface_stress_averaged_over_directions_N_per_m": 1.6, "outer_atoms_move_out_from_slab_middle_A": [{"La": -0.33}, {"Ge": -0.02}]}, "structure": {"cell": {"a": 4.452, "c": 10.092}, "sites": [["La", "2a", 0, 0, 0], ["Ir", "2a", 0, 0, 0.3397], ["Ge", "2a", 0, 0, 0.5781], ["Ge", "4b", 0, 0.5, 0.2365]], "relaxed_in": "r²SCAN", "starting_structure": "a calculated one from the Materials Project", "slab": {"atoms": 20, "thickness_A": 16.3, "surface_cell": {"a": 4.45, "b": 5.95, "gamma": 112.0}}}, "ground_state": {"method": "r²SCAN", "program": "dft", "energy_above_hull_meV_per_atom": 0, "magnetic_order": "none"}, "notes_on_the_results": {"notes": ["Another cut of this face gives 1.18 J/m², as the mean of its two sides."]}, "run_times": {"this_property": ["The learned potential PET-OMat, first guess at the structure, which DFT may not use (5 atoms): 11 s on 4 vCPUs (AMD EPYC).", "The learned potential PET-OMat, screening and relaxations of candidate slabs, 3 runs (at most 112 atoms): from 27 s (1 face) to 1.9 min (12 faces) on 16 vCPUs (AMD EPYC), summing to 3.1 min.", "r²SCAN relaxation in a fixed cell, 5 runs (cell with vacuum): from 16 s (15 atoms, 81 k-points, 5 steps) to 2.5 min (40 atoms, 35 k-points, 7 steps) on 16 vCPUs (AMD EPYC), summing to 6.3 min.", "r²SCAN single point, 6 runs: from 27 s (10 atoms, 1,053 k-points) to 2.7 min (40 atoms, 70 k-points, cell with vacuum) on 16 vCPUs (AMD EPYC), summing to 7.2 min.", "r²SCAN single point, 4 runs: from 27 s (5 atoms, 13×13×13 k-mesh) to 2.1 min (5 atoms, 2,340 k-points) on 4 vCPUs, summing to 5.4 min.", "Together these used 4.8 vCPU-hours.", "These runs were for 5 cuts of its faces together."]}}